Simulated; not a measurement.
{"formula": "CsCeO(AsO4)", "space_group": "C2/c", "property": "effective masses", "method": {"name": "r²SCAN without spin–orbit coupling or phonons, as the bare bands' conductivity masses, averaged over each edge's carriers at 300 K", "program": "The DFT code and BoltzTraP2 26.3.1"}, "notes": ["A carrier's mass is the harmonic mean over directions.", "The distance to the next band is the least at one k-point, among the states within 0.1 eV of the edge.", "Values are capped at 50 mₑ. A heavier mass is only rough, and the interpolation's noise can make it far too light.", "Coordinates of k are in the reciprocal axes of the conventional cell.", "The remaining notes are on the crystal's structure and ground state.", "The gap in r²SCAN is typically 20 to 30% too narrow, by our tests."], "caution": "Some of these results are doubtful; see the notes after them.", "values": {"electron_mass_mₑ": "over 50", "electron_masses_by_direction_mₑ": {"at 19° from the normal to the bc plane": "over 50", "at 19° from c": "over 50", "along b": "over 50"}, "electron_density_of_states_mass_mₑ": 47, "effective_density_of_conduction_states_at_300_K_per_cm3": 8e+21, "conduction_bottom_at": "zone-boundary point k = (0.5, 0.5, 0)", "distance_to_the_next_conduction_band_eV": 0.0, "hole_mass_mₑ": 2.0, "hole_masses_by_direction_mₑ": {"along c": 0.73, "normal to the bc plane": 17, "along b": 18}, "hole_density_of_states_mass_mₑ": 7.0, "effective_density_of_valence_states_at_300_K_per_cm3": 4.7e+20, "valence_top_at": "zone-boundary point k = (0, 1, 0)", "distance_to_the_next_valence_band_eV": 0.09}, "structure": {"cell": {"a": 7.643, "b": 10.312, "c": 8.081, "beta": 115.36}, "sites": [["Cs", "4e", 0, 0.3372, 0.25], ["Ce", "4a", 0, 0, 0], ["As", "4e", 0, 0.6933, 0.25], ["O", "4e", 0, 0.0539, 0.25], ["O", "8f", 0.0746, 0.2103, 0.6216], ["O", "8f", 0.1851, 0.4036, 0.8862]], "relaxed_in": "r²SCAN", "starting_structure": "a calculated one from the Alexandria database"}, "ground_state": {"method": "r²SCAN", "program": "dft", "energy_above_hull_meV_per_atom": 54, "magnetic_order": "none"}, "notes_on_the_results": {"notes": ["Electrons, whose edge lies at the zone-boundary point k = (0.5, 0.5, 0): 190 mₑ at 19° from the normal to the bc plane, 430 at 19° from c and 440 along b, with a harmonic mean of 300. Their density-of-states mass, with all bands and valleys, is 46.6 mₑ. At the edge's own wavevector, the next band lies 0.03 eV higher. Among the states within 0.1 eV of the edge, that vertical distance falls to zero.", "The valence band comes within 0.02 eV of its top at the zone-boundary point k = (0.5, 0.5, 0) too.", "The gap of these bands, 2.18 eV, is well under HSE06's with spin–orbit coupling, 3.71, so their edges may be other states than the real ones, or have other shapes.", "The conduction band may be cerium's 4f, which r²SCAN misplaces.", "A check of the slopes at some points suggests that the interpolation makes the electrons about 8% too heavy."], "on_the_method": {"known_error": "We have no test on bands as narrow as its electrons', whose masses depend strongly on the functional, and whose real carriers often hop as small polarons."}}, "run_times": {"this_property": ["r²SCAN single point with band energies, 5 runs (16 atoms, 36 k-points): from 12 s (bands at 54 k-points) to 22 s (bands at 264 k-points) on 16 vCPUs (Intel Xeon), summing to 86 s.", "r²SCAN single point with band energies (16 atoms, 36 k-points, bands at 1 k-point): 11 s on 4 vCPUs (Intel Xeon).", "BoltzTraP2, band interpolation and Boltzmann transport (16 atoms, 15 bands, 577 irreducible k-points): 7 s on 4 vCPUs (AMD EPYC).", "Together these used 24 vCPU-minutes."]}}